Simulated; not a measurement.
{"formula": "NH4B3O5", "space_group": "C2/c", "property": "lattice thermal conductivity", "of": {"temperature_K": 300}, "method": {"name": "the phonons' Boltzmann equation with three-phonon, four-phonon and isotope scattering, and wave-like tunnelling between branches, on forces from r²SCAN", "program": "The DFT code, phono3py 4.13 and FourPhonon 1.3, with our own scripts for the force constants", "known_error": "In our tests near 300 K, some in PBEsol, crystals that were too anharmonic for this method or had imaginary modes came out at 0.3 to 4 times the measured value."}, "notes": ["The crystal is taken as perfectly ordered, and any mixing of its elements on one kind of site, as in a solid solution, would usually lower the conductivity, and greatly if their masses differ widely.", "An element's sites are numbered in the order in which the structure lists them.", "Wavevectors q are in the reciprocal axes of the conventional cell.", "The remaining notes are on the crystal's structure and ground state.", "The gap in r²SCAN is typically 20 to 30% too narrow, by our tests."], "caution": "Some of these results are doubtful; see the notes after them.", "values": {"conductivity_W_per_m_K": null}, "structure": {"cell": {"a": 9.799, "b": 8.806, "c": 9.233, "beta": 103.15}, "sites": [["N", "8f", 0.0842, 0.153, 0.4495], ["H", "8f", 0.0057, 0.1847, 0.5017], ["H", "8f", 0.0607, 0.0632, 0.3785], ["H", "8f", 0.1082, 0.246, 0.3913], ["H", "8f", 0.1744, 0.123, 0.5261], ["B", "8f", 0.0727, 0.4603, 0.9326], ["B", "8f", 0.1777, 0.2463, 0.8192], ["B", "8f", 0.2028, 0.4976, 0.2317], ["O", "8f", 0.0818, 0.492, 0.0956], ["O", "8f", 0.0897, 0.3005, 0.9052], ["O", "8f", 0.1548, 0.4443, 0.3614], ["O", "8f", 0.1847, 0.0926, 0.8024], ["O", "8f", 0.25, 0.1552, 0.2483]], "relaxed_in": "r²SCAN", "starting_structure": "a calculated one from the Materials Project"}, "ground_state": {"method": "r²SCAN", "program": "dft", "energy_above_hull_meV_per_atom": 0, "magnetic_order": "none"}, "notes_on_the_results": {"notes": ["The conductivity isn't settled, since the calculation gives its phonons a mean width of 23.5% of their frequencies, counting none as over 100%, which is too wide for the method, whose limit is 8%. That width may be the method's error, since the crystal has stiff bonds, with phonons up to 3470 cm⁻¹, and where such bonds swing, as in a molecular ion, this method can overstate four-phonon scattering. Without four-phonon scattering, whose calculated rates are unsure once they are so high, the mean width would be 2.3%. The fitted force constants give no imaginary phonon.", "The solution itself came to 2.92 W/(m K), as a mean over directions. That and the figures below may be far off, and count as no values. In our tests, crystals that were too anharmonic mostly came out at 0.4 to 0.9 times their measured conductivities, but CuI at 4 times. The force constants were fitted to the forces in 70 randomly displaced supercells, with Born charges found by perturbation theory with r²SCAN.", "By direction, the solution came to 2.72 W/(m K) along a, 3.12 along b and 3.46 along c, and its principal values are 1.59, 3.12 and 4.06. The lowest lies 29° from the normal to b and c.", "The heat capacity is 2.36 MJ/(m³ K). In displacements as large as classical thermal motion's, the cubic forces are 12% of the harmonic ones. The strongest bonds set that figure, which says little of a loosely held atom. Over all the modes, most of which carry little heat, the phonons' widths are on average 23.5% of their frequencies, and would be 2.3% without four-phonon scattering. Four-phonon collisions make 39% of the scattering of those that carry the heat.", "Half of the heat is carried by phonons below 76 cm⁻¹, and nine tenths below 479, in a spectrum that reaches 3470 and whose widest gap runs from 1755 to 3134. Half is carried by free paths of over 15 nm, in modes that hold 0.43% of the heat capacity. Half is carried by phonons that are faster than 4.5 km/s, and half by those that live longer than 3.3 ps. These medians follow whichever modes still carry the heat, so more scattering can raise them. Those figures are of the mean over directions. In the worst one, half of the heat is carried by modes that hold 0.60% of the heat capacity, and the carriers' velocities have a median component that way of 1.7 km/s, and their lifetimes a median of 1.8 ps. In the best, those are 0.27%, 4.0 km/s and 3.4 ps.", "By frequency, in steps of 100 cm⁻¹ from zero, the shares of the heat are 69, 19, 2, 0, 1, 3 and 2%, with 5% above 700. By branch, counted from the lowest at each wavevector, the first 6 carry 21, 35, 20, 2, 1 and 1%, and the other 150 together 21%.", "These are the 8 modes with the largest shares of the heat on this mesh of 90 wavevectors, each with its number of equivalent wavevectors, its frequency, speed and lifetime, and their joint share: branch 3 at q = (1/3, 0, 0), ×2, 82 cm⁻¹, 8.6 km/s, 3.6 ps, 7.6%; branch 2 at q = (0, 1/5, 0), ×2, 54 cm⁻¹, 6.7 km/s, 10.0 ps, 7.2%; branch 2 at q = (1/3, 0, 0), ×2, 61 cm⁻¹, 6.0 km/s, 6.4 ps, 6.6%; branch 2 at q = (1/3, 1/5, 0), ×4, 66 cm⁻¹, 4.8 km/s, 5.5 ps, 5.9%; branch 2 at q = (0, 0, 1/3), ×2, 58 cm⁻¹, 5.8 km/s, 4.8 ps, 5.2%; branch 3 at q = (0, 1/5, 0), ×2, 74 cm⁻¹, 8.1 km/s, 4.2 ps, 4.3%; branch 2 at q = (0, 1/5, 1/3), ×4, 77 cm⁻¹, 4.7 km/s, 3.9 ps, 4.2%; branch 1 at q = (1/3, 1/5, −1/3), ×4, 63 cm⁻¹, 3.7 km/s, 5.7 ps, 3.7%. The modes nearest Γ also stand for the longer waves that the mesh misses, so their shares, and those of the lowest frequencies, depend on the mesh. The four-phonon rates are sampled at random, so the lifetime and share of a mode that is scattered mostly that way can be far off.", "It would be 56% higher without four-phonon scattering, 1% higher with one isotope of each element, and the same by relaxation times, which treat every collision as resisting the flow. Tunnelling between modes gives 43% of it, or 1.2 W/(m K), which is left out of the shares of the heat above. Our own correction for the longest sound waves, which phono3py's mesh samples poorly, gives 12% of the conductivity. In grains of 100 nm, whose walls scatter every phonon, it is 2.62 W/(m K), or 90% as much. That includes 1.3 W/(m K) of tunnelling, which was calculated again with the walls' scattering added to the modes' widths. Of the heat in those grains, tunnelling aside, half is carried below 81 cm⁻¹ and nine tenths below 574, and the lowest three branches carry 70%. With tunnelling, the conductivity within such a grain is 2.39 W/(m K) along a, 2.81 along b and 3.11 along c. Tunnelling isn't calculated again for the mean values without four-phonon scattering and with one isotope of each element, but is held at 1.2 W/(m K).", "By the fitted force constants, the lowest optical mode at Γ is 113 cm⁻¹, with 92% of its kinetic energy on O (60% on O2 and 18% on O1); and the lowest mode of the waves that double the cell, at q = (1/2, 1/2, 0), is 54 cm⁻¹, with 64% of its kinetic energy on O (14% on O5 and 14% on O1) and 24% on B. A mode can be low because its atoms are heavy, so these shares needn't show which atom is held most loosely.", "At 300 K its phonons are strongly damped. Heat then also shifts their frequencies, which is left out, and can change the value by a third or more. The widths and the four-phonon share may be too high, and the conductivity too low, since the crystal has stiff bonds, with phonons up to 3470 cm⁻¹, and where such bonds swing, as in a molecular ion, this method can overstate four-phonon scattering. Hydrogen's zero-point motion is large, and its effect on the force constants is left out. In our test, r²SCAN gave LiH 1.5 times its measured conductivity, and NaH 3 times a pressed pellet's.", "A separate calculation of its harmonic spectrum, by frozen waves, found no imaginary mode at its own wavevectors."]}, "run_times": {"this_property": ["Drawing of randomly displaced supercells: 11 s on 4 vCPUs (AMD EPYC).", "r²SCAN single point, 74 runs: from 7 s (208 atoms, 2 k-points) to 1.7 min (260 atoms, 4 k-points) on 16 vCPUs, summing to 23 min.", "r²SCAN DFPT permittivity and Born charges with their ground state (52 atoms, 30 k-points, further k-points of its own for the field's response): 25 s on 16 vCPUs (Intel Xeon).", "phono3py and FourPhonon, phonon Boltzmann transport with three-phonon scattering and randomly sampled four-phonon processes, after a fit of force constants to given forces (52 atoms, 90 three-phonon q-points): 29 min on 16 vCPUs (Intel Xeon).", "Together these used 14 vCPU-hours."]}}